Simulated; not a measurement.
{"formula": "NiTiO3", "space_group": "P1", "property": "band gap", "method": {"name": "HSE06, without phonons or spin–orbit coupling", "program": "dft", "known_error": "In our tests on 44 magnetic insulators of 3d metals, HSE06 missed the measured gap, mostly an edge of absorption, by 0.7 eV on average, and was usually too wide."}, "notes": ["The least direct gap is taken within one spin.", "HSE06's band edges were sought on its k-mesh, at points where the ground state's bands lie at or near their edges, and where its own levels pointed to a narrower gap. So a place that symmetry doesn't fix is usually taken from those bands, and is only rough.", "Excitations within a partly filled d shell can absorb light far below this gap.", "Coordinates of k are in the reciprocal axes of the conventional cell.", "The remaining notes are on the crystal's structure and ground state.", "r²SCAN+U can choose the wrong magnetic order, or give one to a crystal that really has none."], "caution": "The crystal's structure or ground state is in some doubt; see the notes after the results.", "values": {"band_gap_eV": 3.65, "gap_type": "indirect", "valence_top_at": "near k = (−0.3, 0.25, 0.29)", "conduction_bottom_at": "near k = (0.21, 0.24, 0.32)", "least_direct_gap_eV": 3.69, "least_direct_gap_at": "near k = (−0.38, 0.32, 0.24)", "sizes_of_the_largest_moments_within_atomic_spheres_μB": {"Ni": 1.71}}, "measured": ["Measured on NiTiO3 (trigonal, R-3): ordered moment 2.2 μB (for Ni, 4.2 K).", "Measured on NiTiO3 (ilmenite, R-3): ordered moment 2.25 μB (for Ni).", "Measured on TiNiO3 (R-3): ordered moment 2.25 μB (for Ni)."], "structure": {"cell": {"a": 5.029, "b": 5.443, "c": 12.514, "alpha": 93.11, "beta": 90.22, "gamma": 117.32}, "sites": [["Ni", "1a", 0, 0, 0], ["Ni", "1a", 0.0042, 0.0003, 0.5001], ["Ni", "1a", 0.3437, 0.674, 0.6665], ["Ni", "1a", 0.6013, 0.2026, 0.0984], ["Ni", "1a", 0.6712, 0.3358, 0.33], ["Ni", "1a", 0.9374, 0.8776, 0.765], ["Ti", "1a", 0.2712, 0.5496, 0.9297], ["Ti", "1a", 0.2888, 0.5493, 0.4393], ["Ti", "1a", 0.3326, 0.6531, 0.1654], ["Ti", "1a", 0.6344, 0.2155, 0.5973], ["Ti", "1a", 0.6564, 0.3224, 0.8331], ["Ti", "1a", 0.9469, 0.8902, 0.2668], ["O", "1a", 0.0111, 0.6952, 0.9], ["O", "1a", 0.0513, 0.3818, 0.0715], ["O", "1a", 0.125, 0.6103, 0.2994], ["O", "1a", 0.1589, 0.9284, 0.1404], ["O", "1a", 0.2265, 0.1659, 0.3579], ["O", "1a", 0.28, 0.8314, 0.5239], ["O", "1a", 0.3618, 0.3728, 0.5619], ["O", "1a", 0.3821, 0.0587, 0.7346], ["O", "1a", 0.4411, 0.271, 0.9592], ["O", "1a", 0.4935, 0.6026, 0.8071], ["O", "1a", 0.5501, 0.8196, 0.0302], ["O", "1a", 0.5973, 0.5128, 0.1959], ["O", "1a", 0.6843, 0.0292, 0.2325], ["O", "1a", 0.6874, 0.7033, 0.3975], ["O", "1a", 0.7742, 0.9524, 0.6333], ["O", "1a", 0.8425, 0.2877, 0.469], ["O", "1a", 0.8912, 0.4944, 0.6949], ["O", "1a", 0.9235, 0.1824, 0.8672]], "relaxed_in": "r²SCAN+U (U = 2.4 eV on Ni and 1.4 eV on Ti)", "starting_structure": "a calculated one from the Alexandria database"}, "ground_state": {"method": "r²SCAN+U", "program": "dft", "energy_above_hull_meV_per_atom": 16, "band_gap_eV": 2.67, "magnetic_order": "ferrimagnetic", "kind_of_order_is_decided_in_this_method": false}, "notes_on_the_results": {"notes": ["Both edges belong to the spin of the negative moments.", "The remaining notes are on the crystal's structure and ground state.", "The crystal lies 16 meV per atom above another structure of this formula, a measured one (COD 9007389) in space group R-3.", "The magnetic order is undecided, since the lowest states are too close to rank with confidence. Its opposed Ni moments are equal, as in an antiferromagnet, and it counts as ferrimagnetic only because no symmetry relates their sites."]}, "run_times": {"this_property": ["HSE06 single point with band energies (30 atoms, 24 k-points, bands at 10 k-points, spin-polarised): 6.4 min on 16 vCPUs (Intel Xeon)."]}}